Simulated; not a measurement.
{"formula": "Ti5CoZn4", "space_group": "P4/mmm", "property": "orbital make-up of the electronic states", "method": {"name": "r²SCAN, with Löwdin's projections of the states", "program": "our DFT code", "known_error": "In our tests on 61 crystals, our DFT code and VASP agreed within 0.05 eV on a centre and 1 point on a share nine times in ten, but another choice of orbitals often changes a share by 10 to 60% of itself, and typically moves a centre by 0.1 eV, or by 0.3 for an early metal's d and 0.7 for a metal's p."}, "notes": ["Our DFT code projects the states on free atoms' orbitals, made orthogonal by Löwdin's method, and our own script averages over energy, so counts and shares are approximate.", "A shell's centre is the mean energy of the middle 80% of its filled states, over all its element's atoms, and its marks are the means around their 10% and 90% points. Its count includes its share of the bonds, so a formally empty shell has one too.", "In our tests against measurement (in arXiv:1505.05245 and arXiv:2007.11150), r²SCAN put the d states of Zn and Cd 1.6 to 3.2 eV too high.", "Energies are from the Fermi level, and states are counted down to −12 eV, or −17 for Ti 3d and Zn 3d. A shell may have gaps between its marks, so its centre is a mean and needn't be a level. Weight in a distant band can pull a mark far out, and the centre too.", "Densities of states are of both spins, and are converged to about 5%, except beside narrow peaks and in dips. Those at the Fermi level are averaged over about 0.1 eV, so beside a steep edge they take in its tail.", "The rest of the states lies in shells that aren't named, such as most elements' outer s, or in no orbital, as between the atoms. Most metals' empty p shells aren't projected on, so their neighbours' counts and shares take in part of that weight.", "The remaining notes are on the crystal's structure and ground state.", "r²SCAN puts the magnetic metals Cr, Fe and Co too low in energy beside many of their compounds, so one that has been made can seem unstable, most of all where that element is among its competing phases.", "r²SCAN can give a metal moments that are too large, or that the real one lacks, and can choose the wrong order."], "structure": {"cell": {"a": 2.975, "c": 17.002}, "sites": [["Ti", "1a", 0, 0, 0], ["Ti", "2g", 0, 0, 0.2087], ["Ti", "2g", 0, 0, 0.4129], ["Co", "1d", 0.5, 0.5, 0.5], ["Zn", "2h", 0.5, 0.5, 0.1045], ["Zn", "2h", 0.5, 0.5, 0.3118]], "relaxed_in": "r²SCAN", "starting_structure": "a calculated one from the Alexandria database"}, "values": {"filled_shells": {"Ti 3d": {"electrons_per_atom": 3.1, "centre_eV": -1.58, "lower_mark_eV": -4.3, "upper_mark_eV": -0.3}, "Co 3d": {"electrons_per_atom": 7.8, "centre_eV": -2.48, "lower_mark_eV": -3.8, "upper_mark_eV": -1.3}, "Zn 3d": {"electrons_per_atom": 9.9, "centre_eV": -7.29, "lower_mark_eV": -7.5, "upper_mark_eV": -7.0}}, "states_at_the_fermi_level_per_eV_per_atom": 0.43, "mean_states_per_eV_per_atom_in_ranges_from_the_fermi_level": {"−1.5 to 0 eV": 0.83, "−0.3 to 0 eV": 0.54, "0 to 0.3 eV": 0.42, "0 to 1.5 eV": 0.91}, "shares_at_the_fermi_level_percent": {"Ti 3d": 76, "Co 3d": 7, "Zn 3d": 1, "the rest": 16}, "states_at_the_fermi_level_per_eV_per_atom_of_its_element": {"Ti 3d": 0.66, "Co 3d": 0.28, "Zn 3d": 0.009}}, "ground_state": {"method": "r²SCAN", "program": "our DFT code", "energy_above_hull_meV_per_atom": 28, "magnetic_order": "ferrimagnetic"}, "notes_on_the_results": {"notes": ["Within 1.5 eV of the Fermi level the density of states, per eV and atom and averaged over about 0.1 eV, is highest (1.79) at +1.45 eV. Within 1.5 eV of the Fermi level it is lowest (0.40) at +0.10 eV."]}, "run_times": {"this_property": ["Our DFT code, r²SCAN single point with density of states (10 atoms, 432 k-points, 1,936-point k-mesh for the density of states, spin-polarised): 40 s on 16 vCPUs (AMD EPYC)."]}}